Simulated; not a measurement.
{"formula": "MgSnF4", "space_group": "P-1", "property": "spin–orbit splittings at the band edges", "method": {"name": "r²SCAN with spin–orbit coupling", "program": "dft", "known_error": "In our tests on 11 semiconductors with no atom heavier than tellurium, r²SCAN's split-off energies were typically 5% under the measured ones (in Carrier and Wei, arXiv:cond-mat/0403409), while its gaps are usually too narrow, and its spin splittings have had only one test against measurement (Sakano et al., arXiv:1205.3005)."}, "notes": ["The bands, and so the gap, were made self-consistent with spin–orbit coupling, with no atom moved.", "The crystal has an inversion, which with time reversal keeps every level twofold, so no band's spins are split.", "Coordinates of k are in the reciprocal axes of the conventional cell.", "The remaining notes are on the crystal's structure and ground state.", "The gap of a halide in r²SCAN is typically 25 to 35% too narrow, by our tests."], "caution": "The crystal's structure or ground state is in some doubt; see the notes after the results.", "structure": {"cell": {"a": 4.967, "b": 5.423, "c": 6.6, "alpha": 73.39, "beta": 71.06, "gamma": 89.87}, "sites": [["Mg", "1a", 0, 0, 0], ["Mg", "1e", 0.5, 0.5, 0], ["Sn", "2i", 0.231, 0.7337, 0.5722], ["F", "2i", 0.0183, 0.9669, 0.3066], ["F", "2i", 0.1864, 0.4475, 0.298], ["F", "2i", 0.2425, 0.3382, 0.8856], ["F", "2i", 0.3367, 0.8193, 0.8846]], "relaxed_in": "r²SCAN", "starting_structure": "a calculated one from the Alexandria database"}, "values": {"r²SCAN_gap_without_the_coupling_eV": 4.05, "r²SCAN_gap_with_the_coupling_eV": 4.02, "valence_top_at": "Γ", "conduction_bottom_at": "near k = (−0.4, 0.3, 0.31)", "valence_spin_splitting_meV": 0, "valence_spin_splitting_coefficient_α_eV_Å": 0, "conduction_spin_splitting_meV": 0, "conduction_spin_splitting_coefficient_α_eV_Å": 0}, "ground_state": {"method": "r²SCAN", "program": "dft", "energy_above_hull_meV_per_atom": 25, "magnetic_order": "none"}, "notes_on_the_results": {"notes": ["Without the coupling, neither edge is a threefold level that lies clear of the other bands, so no split-off energy is given.", "The remaining notes are on the crystal's structure and ground state.", "Learned potentials relaxed some other structures of this formula and put them higher, and DFT didn't calculate them, so one may still be lower."]}, "run_times": {"this_property": ["r²SCAN+SOC single point with band energies (12 atoms, 60 k-points, with a search for the band edges over many further k-points): 12 s on 16 vCPUs (AMD EPYC)."]}}